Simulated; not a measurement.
{"formula": "RhPd2Al3", "space_group": "P-3m1", "property": "optical response and colour of a metal", "method": {"name": "r²SCAN", "program": "dft", "known_error": "In our tests on 21 metals, its reflectance near 633 nm missed the measured one by 4 percentage points in the median, but by 19 to 28 in copper, TiN and AuAl₂, and in an earlier test by 38 in VN."}, "notes": ["The spectrum is that of independent particles, without local fields or spin–orbit coupling. The free electrons' damping isn't calculated, but taken as 0.1 eV. The transitions between bands are smeared by 0.1 eV, and their lifetimes, which would smooth peaks and dips, are left out.", "A reflectance is a flat surface's at normal incidence, and the colour is that of its mirror reflection in daylight. They and ε are means over polarisations. The film is free-standing and has that mean ε, and the sunlight is AM1.5G. The sphere is far smaller than the wavelength, and a value for a range is a mean over photon energy. The dip is the lowest clear local minimum from 390 to 750 nm, and its place is only rough.", "The lowest plasmon is taken as the first energy at which ε₁ rises through zero with an ε₂ under 2, or under 5 if that zero is sharp. The strongest peak of energy loss can lie far higher. Over 8 eV ε₁ often grazes zero, so the plasmon can be many eV wide, and another zero could have counted. Its energy hasn't been tested against measurement."], "values": {"unscreened_plasma_energy_of_free_electrons_eV": 6.8, "polarisation_of_plasmon_and_onset": "none, as they are those of the mean ε", "lowest_plasmon_eV": 19.05, "interband_onset_eV": null, "reflectance_percent": {"450 nm": 30, "550 nm": 40, "633 nm": 59, "650 nm": 62}, "permittivity_at_633_nm": {"ε1": -5.1, "ε2": 5.7}, "dip_in_reflectance": {"wavelength_nm": 470, "reflectance_percent": 29}, "interband_ε2": {"0.5 eV": 48, "0.75 eV": 18, "1 eV": 8.8, "1.25 eV": 4.5, "1.5 eV": 3.8, "2 eV": 5.1, "3 eV": 6.7, "5 eV": 5.2}, "plasmonic_quality_−ε1/ε2_at_633_nm": 0.89, "colour_CIELAB": {"L*": 71, "a*": 12, "b*": 17, "C*": 20}, "sunlight_absorbed_by_an_opaque_piece_percent": 33, "daylight_through_a_10_nm_film_percent": 57, "width_of_hyperbolic_range_eV": 0.0, "absorption_of_a_small_sphere_in_water_um2_per_um3": {"400 to 700 nm": 31, "700 to 1350 nm": 4.9}, "mean_interband_ε2_from_800_to_2500_nm": 13}, "structure": {"cell": {"a": 4.282, "c": 5.248}, "sites": [["Rh", "1a", 0, 0, 0], ["Pd", "2d", "1/3", "2/3", 0.3313], ["Al", "1b", 0, 0, 0.5], ["Al", "2d", "1/3", "2/3", 0.8386]], "relaxed_in": "r²SCAN", "starting_structure": "a calculated one from the Alexandria database"}, "ground_state": {"method": "r²SCAN", "program": "dft", "energy_above_hull_meV_per_atom": 64, "magnetic_order": "none"}, "notes_on_the_results": {"notes": ["The free electrons' plasma energy is 6.80 eV (6.8 across c and 6.9 along c). The mean ε₁ first rises through zero at 2.42 eV, but with an ε₂ of 5.5 that is too damped to count as a plasmon. The lowest zero that is sharp, or has little loss, is the plasmon at 19.05 eV.", "Up to 8 eV, the mean ε₂ of the transitions between bands has local peaks of 9.4 at 3.8 eV and 8.2 at 5.8 eV. It is already over 1 at 0.3 eV, the lowest energy that is looked at, so no onset is given. A clear window, in which it stays under 1 just above the plasmon, is looked for only where the plasmon lies under 5 eV.", "At 633 nm, depending on the polarisation, it reflects 60% across c and 56% along c, a contrast of 4 points.", "Between 0.5 and 5 eV, a small sphere of it in water absorbs with its most prominent peak at 2.17 eV, where its cross-section for each volume is 42 μm² per μm³ and ε is −2.8 + 5.4i for the polarisation that absorbs most. By 5 eV that cross-section has risen further, to 51. The sphere's plasmon needs ε₁ near −3.5 and a small ε₂.", "From 2.38 eV to 2.44 eV, ε₁ is negative for one polarisation and positive for another. But to count as hyperbolic it has to be larger in size than ε₂ in both, and no such range is 0.05 eV wide. Within that stretch it comes nearest at 2.41 eV, where ε is −0.31 + 5.4i across c and 0.36 + 5.5i along c."]}, "run_times": {"this_property": ["r²SCAN single point with independent-particle optics (6 atoms, 900 k-points, 75 bands, k·p interpolation between the k-points): 2.3 min on 4 vCPUs (Intel Xeon)."]}}